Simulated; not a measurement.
{"formula": "Mg2PdBi2", "space_group": "Ibam", "property": "relaxed structure and formation energy", "method": {"name": "r²SCAN", "program": "our DFT code", "known_error": "On compounds other than oxides and halides in our tests, it missed measured formation enthalpies by 0.06 eV per atom and volumes by 1.6% on average. Its competing phases and elements may have used any of our builds. Put on one zero, their energies agreed within 0.13 meV per atom in nine of ten, but about one magnetic run in fifty ended in another state."}, "notes": ["A learned potential took the relaxation's first steps, and DFT finished it. No distortion of lower symmetry was looked for, except any that an order of spins or orbitals brings, so the crystal may be unstable against one.", "The values with spin–orbit coupling rest on a further run, with no atom moved. All the others leave it out. In our tests on six compounds, our DFT code and VASP differed by 0.01 eV per atom on average in the coupling's effect on the formation energy.", "The hull is built from a list of measured and predicted phases of these elements, in the same method. Most of those were relaxed by a learned potential and then loosely by DFT, which in a few left the potential's cell as it was.", "In our tests the cohesive energies of 22 transition metals missed by 0.4 eV per atom on average, and a compound carries its elements' errors in proportion.", "Without spin–orbit coupling, which lowers free atoms of Tl, Pb, Bi and Po, the cohesive energy is too high.", "The states at the Fermi level are averaged over about 0.1 eV.", "The formation energy is relative to hcp Mg, fcc Pd (ferromagnetic in r²SCAN, unlike the real metal; the moments lower that metal by about 10 meV per Pd atom) and rhombohedral Bi.", "Our list of phases has no other structure of this formula, so none was compared."], "structure": {"cell": {"a": 6.338, "b": 12.62, "c": 6.042}, "sites": [["Mg", "8j", 0.1927, 0.4031, 0], ["Pd", "4a", 0, 0, 0.25], ["Bi", "8j", 0.2297, 0.1522, 0]], "relaxed_in": "r²SCAN", "before_relaxation": {"source": "a calculated one from the Alexandria database", "space_group": "Ibam", "cell": {"a": 6.31, "b": 12.862, "c": 6.051}, "sites": [["Mg", "8j", 0.1851, 0.4094, 0], ["Pd", "4a", 0, 0, 0.25], ["Bi", "8j", 0.2201, 0.1574, 0]]}}, "values": {"formation_energy_eV_per_atom": -0.342, "energy_above_hull_meV_per_atom": 67, "cohesive_energy_eV_per_atom": 2.76, "band_gap_eV": 0.0, "states_at_fermi_level_per_eV_per_atom": 0.42, "unenhanced_sommerfeld_coefficient_mJ_per_K2_per_mol_of_atoms": 0.99, "density_g_per_cm3": 7.88, "volume_Å3_per_atom": 24.16, "magnetic_order": "none", "formation_energy_with_spin_orbit_eV_per_atom": -0.33, "band_gap_with_spin_orbit_eV": 0.0, "states_at_fermi_level_with_spin_orbit_per_eV_per_atom": 0.47, "dimensions_of_bonding": 3, "is_polar": false, "nearest_neighbours_Å": {"Mg–Pd": 2.75, "Pd–Bi": 2.84}, "neighbours": {"Mg": "2 Pd at 2.75 Å, 6 Bi at 3.02 to 3.47 Å and 1 Mg at 3.46 Å", "Pd": "4 Mg at 2.75 Å, 4 Bi at 2.84 Å and 2 Pd at 3.02 Å", "Bi": "2 Pd at 2.84 Å and 6 Mg at 3.02 to 3.47 Å"}, "shortest_distances_of_other_pairs_Å": {"Bi–Bi": 3.91}, "lowest_mixture_of_other_formulas": [{"formula": "MgPdBi", "space_group": "F-43m", "share_of_atoms": 0.6, "formation_energy_eV_per_atom": -0.501, "structure_is_by_analogy": true}, {"formula": "Mg3Bi2", "space_group": "Ia-3", "share_of_atoms": 0.333, "formation_energy_eV_per_atom": -0.324, "structure_is_from": "the Materials Project"}, {"formula": "Bi", "share_of_atoms": 0.067}], "energy_above_that_mixture_meV_per_atom": 67}, "notes_on_the_results": {"notes": ["No lower state came from starting with parallel or opposed spins."]}, "run_times": {"relaxation_and_ground_state": ["The learned potential PET-MAD, first guess at the structure, which DFT may not use (10 atoms): 14 s on 4 vCPUs (AMD EPYC).", "Our DFT code, r²SCAN single point, 6 runs (10 atoms): from 10 s (128 k-points, light settings) to 24 s (128 k-points, spin-polarised, light settings) on 4 vCPUs (AMD EPYC), summing to 1.7 min.", "Our DFT code, r²SCAN single point, 4 runs (20 atoms, 64 k-points, spin-polarised, light settings): 11 to 18 s each on 16 vCPUs (AMD EPYC), summing to 51 s.", "Our DFT code, r²SCAN relaxation (10 atoms, 144 k-points, 6 steps): 11 s on 16 vCPUs (AMD EPYC).", "Our DFT code, r²SCAN single point with band energies (10 atoms, 200 k-points, bands at 169 k-points): 14 s on 16 vCPUs (AMD EPYC).", "Our DFT code, r²SCAN single point with density of states (10 atoms, 75 k-points, 600-point k-mesh for the density of states): 10 s on 16 vCPUs (AMD EPYC).", "Our DFT code, r²SCAN+SOC single point with density of states (10 atoms, 75 k-points, 600-point k-mesh for the density of states): 25 s on 16 vCPUs (AMD EPYC).", "Together these used 37 vCPU-minutes."]}}